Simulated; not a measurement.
{"formula": "SrFeIrAs2", "space_group": "I-4m2", "property": "plasma frequency and Fermi velocity", "method": {"name": "r²SCAN", "program": "The DFT code and BoltzTraP2 26.3.1", "known_error": "In our tests on 28 metals, its plasma frequencies missed the measured ones by 13% in the median and were mostly too high, most of all in the magnets Fe and FeSn, at 1.7 and 2.6 times the measured."}, "notes": ["BoltzTraP2 interpolated the bands from 462 irreducible k-points. The sums over the Fermi surface are at 300 K, without spin–orbit coupling, averaged over magnetic domains. The plasma frequency is Drude's, unscreened. All electrons are taken to have one mean free path λ, which isn't calculated. Correlations that make electrons heavier are left out.", "These are the figures of the magnetic order that is given, and can change much with that order.", "The remaining notes are on the crystal's structure and ground state.", "r²SCAN puts the magnetic metals Cr, Fe and Co too low in energy beside many of their compounds, so one that has been made can seem unstable, most of all where that element is among its competing phases.", "r²SCAN can give a metal moments that are too large, or that the real one lacks, and can choose the wrong order."], "values": {"plasma_frequency_eV": 1.91, "rms_fermi_velocity_1e5_m_per_s": 2.14, "resistivity_times_mean_free_path_1e-16_ohm_m2": 32.9, "lowest_plasma_frequency_eV": 1.82, "highest_plasma_frequency_eV": 2.07, "resistivity_times_mean_free_path_along_best_axis_1e-16_ohm_m2": 30.0, "resistivity_times_mean_free_path_along_worst_axis_1e-16_ohm_m2": 34.6}, "structure": {"cell": {"a": 4.028, "c": 12.27}, "sites": [["Sr", "2a", 0, 0, 0], ["Fe", "2c", 0, 0.5, 0.25], ["Ir", "2d", 0, 0.5, 0.75], ["As", "4e", 0, 0, 0.3631]], "relaxed_in": "r²SCAN", "starting_structure": "a calculated one from the Open Quantum Materials Database"}, "ground_state": {"method": "r²SCAN", "program": "dft", "energy_above_hull_meV_per_atom": 108, "magnetic_order": "antiferromagnetic"}, "notes_on_the_results": {"notes": ["The plasma frequency is 1.82 eV in the ab plane and 2.07 along c, with a root mean square of 1.91. On their own k-mesh, these sums have 0.61 states per eV and atom at the Fermi level.", "The resistivity times λ is 34.6 × 10⁻¹⁶ Ω m² in the ab plane and 30.0 along c, with a harmonic mean of 32.9."]}, "run_times": {"this_property": ["r²SCAN single point with band energies, 5 runs (10 atoms, 432 k-points, spin-polarised): from 31 s (bands at 80 k-points) to 77 s (bands at 462 k-points) on 16 vCPUs (AMD EPYC), summing to 4.7 min.", "BoltzTraP2, band interpolation and Boltzmann transport, 3 runs (10 atoms, 10 bands): from 3 s (80 irreducible k-points) to 6 s (462 irreducible k-points) on 4 vCPUs (AMD EPYC), summing to 13 s.", "Together these used 76 vCPU-minutes."]}}